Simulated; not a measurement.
{"formula": "C18H18INOS", "space_group": "P-1", "property": "orbital make-up of the electronic states", "method": {"name": "r²SCAN+rVV10, with Löwdin's projections of the states", "program": "our DFT code", "known_error": "In our tests on 61 crystals, our DFT code and VASP agreed within 0.05 eV on a centre and 1 point on a share nine times in ten, but another choice of orbitals often changes a share by 10 to 60% of itself, and typically moves a centre by 0.1 eV, or by 0.3 for an early metal's d and 0.7 for a metal's p."}, "notes": ["Our DFT code projects the states on free atoms' orbitals, made orthogonal by Löwdin's method, and our own script averages over energy, so counts and shares are approximate.", "A shell's centre is the mean energy of the middle 80% of its filled states, over all its element's atoms, and its marks are the means around their 10% and 90% points. Its count includes its share of the bonds, so a formally empty shell has one too.", "What a shell has below the lowest energy that is counted, as in the 2s bands of N, O and F, is left out, so its count can be short.", "Energies are from the valence-band top, and states are counted down to −12 eV. A shell may have gaps between its marks, so its centre is a mean and needn't be a level. Weight in a distant band can pull a mark far out, and the centre too.", "The shares of the highest filled and the lowest empty state are means over any states that are degenerate with them. Those within 0.3 eV can differ, since a flatter band nearby can outweigh that state.", "The rest of the states lies in shells that aren't named, such as most elements' outer s, or in no orbital, as between the atoms.", "These states are calculated without spin–orbit coupling, which would split I 5p.", "The remaining notes are on the crystal's structure and ground state.", "With spin–orbit coupling a gap in r²SCAN+rVV10 is usually too narrow, so it needn't be nearer the real one than the gap without."], "caution": "The crystal's structure or ground state is in some doubt; see the notes after the results.", "values": {"filled_shells": {"C 2p": {"electrons_per_atom": 2.8, "centre_eV": -5.35, "lower_mark_eV": -9.4, "upper_mark_eV": -1.7}, "H 1s": {"electrons_per_atom": 0.7, "centre_eV": -5.83, "lower_mark_eV": -9.7, "upper_mark_eV": -3.6}, "O 2p": {"electrons_per_atom": 4.1, "centre_eV": -5.03, "lower_mark_eV": -8.4, "upper_mark_eV": -1.6}, "N 2p": {"electrons_per_atom": 2.7, "centre_eV": -6.28, "lower_mark_eV": -9.9, "upper_mark_eV": -2.0}, "S 3p": {"electrons_per_atom": 3.7, "centre_eV": -4.4, "lower_mark_eV": -8.2, "upper_mark_eV": -1.4}, "I 5p": {"electrons_per_atom": 5.7, "centre_eV": -0.14, "lower_mark_eV": -0.3, "upper_mark_eV": 0.0}}, "shares_within_0.3_eV_of_the_valence_band_top_percent": {"I 5p": 81, "C 2p": 13, "O 2p": 2, "H 1s": 1, "N 2p": 1, "S 3p": 1, "the rest": 2}, "shares_within_0.3_eV_of_the_conduction_band_bottom_percent": {"C 2p": 75, "N 2p": 9, "S 3p": 8, "O 2p": 3, "I 5p": 1, "H 1s": 1, "the rest": 3}, "shares_of_the_highest_filled_state_percent": {"I 5p": 74, "C 2p": 18, "O 2p": 5, "S 3p": 1, "H 1s": 1, "the rest": 2}, "shares_of_the_lowest_empty_state_percent": {"C 2p": 76, "N 2p": 9, "S 3p": 7, "O 2p": 3, "I 5p": 1, "H 1s": 1, "the rest": 3}}, "structure": {"cell": {"a": 7.415, "b": 10.153, "c": 11.273, "alpha": 98.05, "beta": 98.4, "gamma": 90.6}, "sites": [["C", "2i", 0.013, 0.3913, 0.3105], ["C", "2i", 0.023, 0.8486, 0.7045], ["C", "2i", 0.0552, 0.7314, 0.7542], ["C", "2i", 0.0769, 0.1611, 0.4106], ["C", "2i", 0.116, 0.3999, 0.4246], ["C", "2i", 0.1137, 0.8638, 0.0552], ["C", "2i", 0.1462, 0.2834, 0.4748], ["C", "2i", 0.165, 0.5903, 0.8889], ["C", "2i", 0.23, 0.8312, 0.9553], ["C", "2i", 0.2591, 0.5548, 0.9974], ["C", "2i", 0.2678, 0.4282, 0.0245], ["C", "2i", 0.3599, 0.3925, 0.1358], ["C", "2i", 0.3722, 0.2578, 0.1518], ["C", "2i", 0.3838, 0.8428, 0.5143], ["C", "2i", 0.4379, 0.4888, 0.2328], ["C", "2i", 0.4578, 0.2189, 0.2584], ["C", "2i", 0.4667, 0.6832, 0.6468], ["C", "2i", 0.4775, 0.5482, 0.661], ["H", "2i", -0.0254, 0.8865, 0.0194], ["H", "2i", 0.0779, 0.9442, 0.7517], ["H", "2i", 0.102, 0.0716, 0.452], ["H", "2i", 0.1072, 0.7819, 0.1079], ["H", "2i", 0.1699, 0.4955, 0.472], ["H", "2i", 0.1751, 0.9499, 0.1175], ["H", "2i", 0.2244, 0.2857, 0.5644], ["H", "2i", 0.2033, 0.3466, 0.9584], ["H", "2i", 0.243, 0.9147, 0.9056], ["H", "2i", 0.317, 0.1824, 0.0768], ["H", "2i", 0.3303, 0.6355, 0.0607], ["H", "2i", 0.3149, 0.9069, 0.5786], ["H", "2i", 0.3132, 0.8396, 0.4223], ["H", "2i", 0.3679, 0.8081, 0.9933], ["H", "2i", 0.4231, 0.4733, 0.586], ["H", "2i", 0.4327, 0.5941, 0.2256], ["H", "2i", 0.4678, 0.114, 0.2664], ["H", "2i", 0.476, 0.1206, 0.4812], ["O", "2i", 0.3827, 0.7079, 0.5385], ["N", "2i", 0.1532, 0.7171, 0.8661], ["S", "2i", 0.0528, 0.4794, 0.7702], ["I", "2i", 0.363, 0.1546, 0.7834]], "relaxed_in": "r²SCAN+rVV10", "starting_structure": "a measured one from the Crystallography Open Database"}, "ground_state": {"method": "r²SCAN+rVV10", "program": "our DFT code", "energy_above_hull_meV_per_atom": 177, "magnetic_order": "none"}, "notes_on_the_results": {"notes": ["The remaining notes are on the crystal's structure and ground state.", "Its volume ends 6% smaller than in the measured structure from which it began. The calculation leaves out thermal and zero-point expansion.", "In our tests on crystals of molecules, so narrow a gap in r²SCAN+rVV10 was typically 25 to 40% narrower than HSE06's, which may itself be too narrow."]}, "run_times": {"this_property": ["Our DFT code, r²SCAN+rVV10 single point with density of states (80 atoms, 36 k-points, 240-point k-mesh for the density of states): 4.5 min on 16 vCPUs (Intel Xeon)."]}}